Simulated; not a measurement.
{"formula": "VRuAs", "space_group": "F-43m", "property": "surface energy and band edges", "of": {"face": "(3 1 1)", "terminations": ["Ru, with As at 0.43 Å beneath it as cut", "V, with As at 0.87 Å beneath it as cut"]}, "method": {"name": "r²SCAN on a slab, with HSE06 for the band edges that are marked so", "program": "dft", "known_error": "In our tests on ten faces, ionisation energies were on average 0.4 eV off in HSE06 and 0.8 in r²SCAN, and up to 1.1 and 1.7 too low (MgO), and seven faces' affinities 0.3 and 0.4 eV off on average, and up to 0.9 and 1.2; the surface energy is untested."}, "notes": ["The band edges given are the crystal's own.", "The surface stress is rough: in our test on one face of a metal, it went from 0.8 to 1.9 N/m with the mesh and the thickness.", "The cut breaks 18.2 V–As (2.87 Å), 10.9 Ru–As (2.49 Å) and 10.9 V–Ru (2.49 Å) bonds per nm², for the two new faces together.", "The slab's two sides differ, so its energy and stress are their means, and any pair of numbers is in the order of the terminations.", "The slab is bare and stoichiometric. A learned potential (PET-OMat) chose its cut and starting positions, from which r²SCAN relaxed it, with its middle held. A reconstruction may have been missed."], "caution": "Some of these results are doubtful; see the notes after them.", "values": {"mean_surface_energy_J_per_m2": 1.9, "ionisation_energy_eV": [4.3, 4.84], "electron_affinity_eV": [3.86, 4.4], "ionisation_energy_hse06_eV": [4.46, 5.14], "electron_affinity_hse06_eV": [3.29, 3.98], "work_function_eV": [3.92, 4.46], "mean_tensile_surface_stress_averaged_over_directions_N_per_m": 1.4, "outer_atoms_move_out_from_slab_middle_A": [{"Ru": -0.19}, {"V": -1.94}]}, "structure": {"cell": {"a": 5.75}, "sites": [["V", "4a", 0, 0, 0], ["Ru", "4c", 0.25, 0.25, 0.25], ["As", "4b", 0.5, 0.5, 0.5]], "relaxed_in": "r²SCAN", "starting_structure": "a calculated one from the Open Quantum Materials Database", "slab": {"atoms": 36, "thickness_A": 20.8, "surface_cell": {"a": 4.07, "b": 7.04, "gamma": 106.8}}}, "ground_state": {"method": "r²SCAN", "program": "dft", "energy_above_hull_meV_per_atom": 0, "magnetic_order": "none"}, "notes_on_the_results": {"notes": ["Relaxing forms new V–V bonds of 2.31 Å.", "It moves V atoms by up to 2.4 Å, so the values are of a face that has rearranged, and may no longer end as it was cut.", "The slab has no gap, because its faces have states of their own or charge passes between them. Moments or a larger reconstruction could open a gap and lower the energy.", "The band edges in HSE06 rest on its gap for the crystal, of 1.16 eV. In our tests on eight semiconductors of Ru or Ir, HSE06's gaps were 0.3 eV wider than measured on average, and r²SCAN's were the nearer in six.", "HSE06 was run on a mesh that is coarse for a slab with no gap, so its band edges are less sure.", "The remaining notes are on the crystal's structure and ground state.", "Learned potentials relaxed some other structures of this formula and put them higher, and DFT didn't calculate them, so one may still be lower.", "In r²SCAN, a gap as narrow as this crystal's is often half the real one, or less."]}, "run_times": {"this_property": ["The learned potential PET-OMat, first guess at the structure, which DFT may not use (3 atoms): 10 s on 4 vCPUs (AMD EPYC).", "The learned potential PET-OMat, screening and relaxations of candidate slabs, 3 runs (at most 128 atoms): from 30 s (1 face) to 99 s (7 faces) on 16 vCPUs (AMD EPYC), summing to 2.8 min.", "r²SCAN single point, 8 runs (cell with vacuum): from 16 s (21 atoms, 196 k-points) to 4.7 min (36 atoms, 112 k-points) on 16 vCPUs, summing to 12 min.", "r²SCAN single point, 10 runs: from 15 s (15 atoms, 25 k-points, cell with vacuum) to 2.7 min (3 atoms, 4,480 k-points) on 4 vCPUs (Intel Xeon), summing to 10 min.", "r²SCAN relaxation in a fixed cell, 8 runs (cell with vacuum): from 16 s (15 atoms, 81 k-points, 4 steps) to 1.9 min (27 atoms, 81 k-points, 5 steps) on 16 vCPUs, summing to 8.0 min.", "r²SCAN relaxation in a fixed cell (15 atoms, 36 k-points, cell with vacuum, 5 steps): 50 s on 4 vCPUs (Intel Xeon).", "HSE06 single point with band energies (3 atoms, 7×7×7 k-mesh, bands at 7 k-points): 14 s on 16 vCPUs (AMD EPYC).", "r²SCAN single point with band energies (3 atoms, 7×7×7 k-mesh, bands at 1 k-point): 6 s on 4 vCPUs (Intel Xeon).", "r²SCAN single point with band energies (21 atoms, 196 k-points, bands at 16 k-points, cell with vacuum): 39 s on 16 vCPUs (Intel Xeon).", "HSE06 single point, 3 runs (cell with vacuum): from 39 s (15 atoms, 25 k-points) to 3.8 min (27 atoms, 15 k-points) on 16 vCPUs, summing to 5.5 min.", "Together these used 8.5 vCPU-hours.", "These runs were for 3 cuts of its faces together."]}}